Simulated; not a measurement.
{"formula": "Ru5AuAl6", "space_group": "Immm", "property": "relaxed structure and formation energy", "method": {"name": "r²SCAN", "program": "dft", "known_error": "On alloys and other crystals with few anions or none in our tests, it missed measured formation enthalpies by 0.05 eV per atom and volumes by 1.5% on average. Its competing phases and elements may have used one too. Put on one zero, their energies agreed within 0.13 meV per atom in nine of ten, but about one magnetic run in fifty ended in another state."}, "notes": ["A learned potential took the relaxation's first steps, and DFT finished it. No distortion of lower symmetry was looked for, except any that an order of spins or orbitals brings, so the crystal may be unstable against one.", "The values with spin–orbit coupling rest on a further run, with no atom moved. All the others leave it out.", "The hull is built from a list of measured and predicted phases of these elements, in the same method. Most of those were relaxed by a learned potential and then loosely by DFT, which in a few left the potential's cell as it was.", "In our tests the cohesive energies of 22 transition metals missed by 0.4 eV per atom on average, and a compound carries its elements' errors in proportion.", "The states at the Fermi level are averaged over about 0.1 eV.", "A label such as Ru1 counts that element's sites, in the structure's order.", "The formation energy is relative to hcp Ru, fcc Au and fcc Al.", "Our list of phases has no other structure of this formula, so none was compared."], "structure": {"cell": {"a": 4.242, "b": 6.04, "c": 12.679}, "sites": [["Ru", "2a", 0, 0, 0], ["Ru", "4i", 0, 0, 0.3428], ["Ru", "4j", 0.5, 0, 0.1691], ["Au", "2d", 0.5, 0, 0.5], ["Al", "4h", 0, 0.2727, 0.5], ["Al", "8l", 0, 0.238, 0.1739]], "relaxed_in": "r²SCAN", "before_relaxation": {"source": "a guess, made by putting other elements into another crystal's structure, and relaxing or resizing it with learned potentials", "space_group": "Immm", "cell": {"a": 4.244, "b": 6.026, "c": 12.695}, "sites": [["Ru", "2a", 0, 0, 0], ["Ru", "4i", 0, 0, 0.343], ["Ru", "4j", 0.5, 0, 0.1685], ["Au", "2d", 0.5, 0, 0.5], ["Al", "4h", 0, 0.2715, 0.5], ["Al", "8l", 0, 0.239, 0.1737]]}}, "values": {"formation_energy_eV_per_atom": -0.737, "energy_above_hull_meV_per_atom": 0, "cohesive_energy_eV_per_atom": 5.44, "band_gap_eV": 0.0, "states_at_fermi_level_per_eV_per_atom": 0.31, "unenhanced_sommerfeld_coefficient_mJ_per_K2_per_mol_of_atoms": 0.73, "density_g_per_cm3": 8.83, "volume_Å3_per_atom": 13.54, "magnetic_order": "none", "formation_energy_with_spin_orbit_eV_per_atom": -0.74, "band_gap_with_spin_orbit_eV": 0.0, "states_at_fermi_level_with_spin_orbit_per_eV_per_atom": 0.32, "dimensions_of_bonding": 3, "is_polar": false, "nearest_neighbours_Å": {"Ru–Al": 2.53, "Au–Al": 2.69}, "neighbours": {"Ru1": "8 Al (4 at 2.53 and 4 at 2.63 Å), 4 Ru at 3.02 Å and 2 Au at 3.02 Å", "Ru2": "8 Al (2 at 2.58, 2 at 2.59 and 4 at 2.66 Å), 2 Au at 2.91 Å and 4 Ru (2 at 3.02 and 2 at 3.06 Å)", "Ru3": "8 Al (2 at 2.54, 2 at 2.55 and 4 at 2.56 Å) and 6 Ru (4 at 3.02 and 2 at 3.06 Å)", "Au": "8 Al (4 at 2.69 and 4 at 2.71 Å) and 6 Ru (4 at 2.91 and 2 at 3.02 Å)", "Al1": "6 Ru (2 at 2.53, 2 at 2.55 and 2 at 2.59 Å), 2 Au at 2.69 Å and 5 Al (1 at 2.75 and 4 at 3.06 Å)", "Al2": "7 Ru at 2.54 to 2.66 Å, 1 Au at 2.71 Å and 5 Al (3 at 2.87 and 2 at 3.06 Å)"}, "lowest_mixture_of_other_formulas": [{"formula": "Ru3AuAl4", "space_group": "Pmmm", "share_of_atoms": 0.667, "formation_energy_eV_per_atom": -0.725, "structure_is_from": "Alexandria"}, {"formula": "RuAl", "space_group": "Pm-3m", "share_of_atoms": 0.333, "formation_energy_eV_per_atom": -0.712, "structure_is_from": "the Materials Project"}], "energy_above_that_mixture_meV_per_atom": -16}, "notes_on_the_results": {"notes": ["The relaxed crystal is itself among the listed phases, one built by analogy with a form of LiRu₅Al₆.", "No lower state came from starting with parallel spins."]}, "run_times": {"relaxation_and_ground_state": ["The learned potential PET-MAD, first guess at the structure, which DFT may not use (12 atoms): 8 s on 4 vCPUs (AMD EPYC).", "r²SCAN single point, 5 runs (12 atoms): from 11 s (192 k-points, light settings) to 22 s (540 k-points) on 4 vCPUs (AMD EPYC), summing to 81 s.", "r²SCAN relaxation (12 atoms, 243 k-points, 4 steps): 12 s on 16 vCPUs (AMD EPYC).", "r²SCAN single point with band energies (12 atoms, 243 k-points, bands at 210 k-points): 13 s on 16 vCPUs (AMD EPYC).", "r²SCAN single point with density of states (12 atoms, 135 k-points, 1,080-point k-mesh for the density of states): 9 s on 16 vCPUs (AMD EPYC).", "r²SCAN+SOC single point with density of states (12 atoms, 135 k-points, 1,080-point k-mesh for the density of states): 31 s on 16 vCPUs (AMD EPYC).", "Together these used 23 vCPU-minutes."]}}